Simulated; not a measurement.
{"formula": "LaZn3N3", "space_group": "P6_3/mmc", "property": "band gap under pressure", "method": {"name": "r²SCAN, from cells of slightly less and more volume with the shape and atoms relaxed, at 0 K", "program": "dft", "known_error": "In our tests of r²SCAN on nine mostly stiff crystals without moments, the gap's dE/d ln V was on average 1.0 eV from the measured one and its dE/dP 7 meV per GPa, though a soft crystal's error per GPa can be many times that."}, "values": {"gap_slope_with_pressure_meV_per_GPa": 18.7, "gap_slope_with_log_volume_eV": -2.57, "least_direct_gap_slope_with_log_volume_eV": -2.57, "hydrostatic_bulk_modulus_GPa": 137}, "structure": {"cell": {"a": 3.494, "c": 17.623}, "sites": [["La", "2a", 0, 0, 0], ["Zn", "2c", "1/3", "2/3", 0.25], ["Zn", "4f", "1/3", "2/3", 0.6367], ["N", "2d", "1/3", "2/3", 0.75], ["N", "4f", "1/3", "2/3", 0.0876]], "relaxed_in": "r²SCAN", "starting_structure": "a guess, made by putting other elements into a structure that a learned potential had relaxed, and scaling its cell"}, "ground_state": {"method": "r²SCAN", "program": "dft", "energy_above_hull_meV_per_atom": 14, "band_gap_eV": 1.08, "magnetic_order": "none"}, "notes_on_the_results": {"notes": ["With 2% less and more volume (steps of 0.02 in ln V), and the shape and atoms relaxed, the pressure changes by +2.87 and −2.63 GPa, which is a bulk modulus of 137 GPa. Each 1% of volume changes a by 0.35% and c by 0.30%.", "The r²SCAN gap changes by +51 meV when squeezed and by −52 meV when stretched, so dE/d ln V is −2.57 eV and dE/dP is 18.7 meV per GPa.", "The gap stays direct, so the least direct gap has nearly the same slope.", "The remaining notes are on the crystal's structure and ground state.", "At its size, the gap in r²SCAN is typically 20 to 40% too narrow, by our tests, and can be under half the real one."]}, "run_times": {"this_property": ["r²SCAN relaxation in a fixed cell, 5 runs (14 atoms, 363 k-points): from 6 s (2 steps) to 10 s (3 steps) on 16 vCPUs (AMD EPYC), summing to 43 s.", "r²SCAN single point with band energies, 3 runs (14 atoms, 98 k-points): from 12 s (bands at 24 k-points) to 13 s (bands at 30 k-points) on 4 vCPUs (AMD EPYC), summing to 38 s.", "Together these used 14 vCPU-minutes."]}}